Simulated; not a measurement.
{"formula": "Rb2Nb2P2S11", "space_group": "P2_1/m", "property": "orbital make-up of the electronic states", "method": {"name": "r²SCAN+rVV10, with Löwdin's projections of the states", "program": "our DFT code", "known_error": "In our tests on 61 crystals, our DFT code and VASP agreed within 0.05 eV on a centre and 1 point on a share nine times in ten, but another choice of orbitals often changes a share by 10 to 60% of itself, and typically moves a centre by 0.1 eV, or by 0.3 for an early metal's d and 0.7 for a metal's p."}, "notes": ["Our DFT code projects the states on free atoms' orbitals, made orthogonal by Löwdin's method, and our own script averages over energy, so counts and shares are approximate.", "A shell's centre is the mean energy of the middle 80% of its filled states, over all its element's atoms, and its marks are the means around their 10% and 90% points. Its count includes its share of the bonds, so a formally empty shell has one too.", "Energies are from the valence-band top, and states are counted down to −17 eV. A shell may have gaps between its marks, so its centre is a mean and needn't be a level. Weight in a distant band can pull a mark far out, and the centre too.", "The shares of the highest filled and the lowest empty state are means over any states that are degenerate with them. Those within 0.3 eV can differ, since a flatter band nearby can outweigh that state.", "The rest of the states lies in shells that aren't named, such as most elements' outer s, or in no orbital, as between the atoms. Most metals' empty p shells aren't projected on, so their neighbours' counts and shares take in part of that weight.", "These states are calculated without spin–orbit coupling, which would split Rb 4p.", "The remaining notes are on the crystal's structure and ground state.", "The gap in r²SCAN+rVV10 is typically 20 to 30% too narrow, by our tests."], "structure": {"cell": {"a": 6.738, "b": 7.045, "c": 18.313, "beta": 97.98}, "sites": [["Rb", "2e", 0.2272, 0.25, 0.0091], ["Rb", "2e", 0.255, 0.25, 0.4955], ["Nb", "4f", 0.2996, 0.0497, 0.7444], ["P", "2e", 0.6885, 0.25, 0.3955], ["P", "2e", 0.7965, 0.25, 0.1237], ["S", "2e", 0.0512, 0.25, 0.6839], ["S", "2e", 0.4392, 0.25, 0.8488], ["S", "2e", 0.5377, 0.25, 0.1759], ["S", "2e", 0.6127, 0.25, 0.7686], ["S", "2e", 0.7316, 0.25, 0.0139], ["S", "2e", 0.7742, 0.25, 0.5033], ["S", "2e", 0.9055, 0.25, 0.3264], ["S", "4f", 0.0448, 0.5157, 0.8364], ["S", "4f", 0.4887, 0.5204, 0.6396]], "relaxed_in": "r²SCAN+rVV10", "starting_structure": "a measured one from the Crystallography Open Database"}, "values": {"filled_shells": {"Rb 4p": {"electrons_per_atom": 6.0, "centre_eV": -10.56, "lower_mark_eV": -10.7, "upper_mark_eV": -10.5}, "Nb 4d": {"electrons_per_atom": 3.9, "centre_eV": -2.96, "lower_mark_eV": null, "upper_mark_eV": -0.1}, "P 3p": {"electrons_per_atom": 2.8, "centre_eV": null, "lower_mark_eV": null, "upper_mark_eV": -4.4}, "S 3p": {"electrons_per_atom": 4.5, "centre_eV": -3.06, "lower_mark_eV": -6.3, "upper_mark_eV": -1.1}}, "shares_within_0.3_eV_of_the_valence_band_top_percent": {"Nb 4d": 72, "S 3p": 24, "the rest": 4}, "shares_within_0.3_eV_of_the_conduction_band_bottom_percent": {"Nb 4d": 59, "S 3p": 29, "P 3p": 2, "the rest": 10}, "shares_of_the_highest_filled_state_percent": {"Nb 4d": 73, "S 3p": 21, "the rest": 5}, "shares_of_the_lowest_empty_state_percent": {"Nb 4d": 51, "S 3p": 36, "P 3p": 2, "the rest": 11}}, "ground_state": {"method": "r²SCAN+rVV10", "program": "our DFT code", "energy_above_hull_meV_per_atom": 0, "magnetic_order": "none"}, "notes_on_the_results": {"notes": ["Part of P 3p lies far down, among the s bands, which pull its lower mark down to −13.4 eV, and can pull its centre too, which comes out at −8.21 eV, so neither is given as a value.", "Part of Nb 4d lies far down, among the s bands, which pull its lower mark down to −9.2 eV, so that isn't given as a value.", "The highest energy at which Rb 4p holds most of the states is −10.40 eV, and the next band begins 1.70 eV above that."]}, "run_times": {"this_property": ["Our DFT code, r²SCAN+rVV10 single point with density of states (34 atoms, 48 k-points, 216-point k-mesh for the density of states): 1.9 min on 16 vCPUs (AMD EPYC)."]}}